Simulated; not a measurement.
{"formula": "Mg2RhIrO6", "space_group": "R3", "property": "orbital make-up of the electronic states", "method": {"name": "r²SCAN, with Löwdin's projections of the states", "program": "our DFT code", "known_error": "In our tests on 61 crystals, our DFT code and VASP agreed within 0.05 eV on a centre and 1 point on a share nine times in ten, but another choice of orbitals often changes a share by 10 to 60% of itself, and typically moves a centre by 0.1 eV, or by 0.3 for an early metal's d and 0.7 for a metal's p."}, "notes": ["Our DFT code projects the states on free atoms' orbitals, made orthogonal by Löwdin's method, and our own script averages over energy, so counts and shares are approximate.", "A shell's centre is the mean energy of the middle 80% of its filled states, over all its element's atoms, and its marks are the means around their 10% and 90% points. Its count includes its share of the bonds, so a formally empty shell has one too.", "What a shell has below the lowest energy that is counted, as in the 2s bands of N, O and F, is left out, so its count can be short.", "Energies are from the Fermi level, and states are counted down to −12 eV. A shell may have gaps between its marks, so its centre is a mean and needn't be a level. Weight in a distant band can pull a mark far out, and the centre too.", "Densities of states are of both spins, and are converged to about 5%, except beside narrow peaks and in dips. Those at the Fermi level are averaged over about 0.1 eV, so beside a steep edge they take in its tail.", "The rest of the states lies in shells that aren't named, such as most elements' outer s, or in no orbital, as between the atoms. Most metals' empty p shells aren't projected on, so their neighbours' counts and shares take in part of that weight.", "These states are calculated without spin–orbit coupling, which would split Ir 5d.", "The remaining notes are on the crystal's structure and ground state.", "Without a U, r²SCAN can turn an insulating oxide or halide with moments into a metal.", "The magnetic orders were compared without spin–orbit coupling, which is strong on Ir, and can change which is lowest.", "r²SCAN can give a metal moments that are too large, or that the real one lacks, and can choose the wrong order."], "caution": "The crystal's structure or ground state is in some doubt; see the notes after the results.", "values": {"filled_shells": {"Rh 4d": {"electrons_per_atom": 7.2, "centre_eV": -2.88, "lower_mark_eV": -6.8, "upper_mark_eV": -0.5}, "Ir 5d": {"electrons_per_atom": 6.5, "centre_eV": -4.14, "lower_mark_eV": -7.3, "upper_mark_eV": -0.5}, "O 2p": {"electrons_per_atom": 5.1, "centre_eV": -4.24, "lower_mark_eV": -7.0, "upper_mark_eV": -1.5}}, "states_at_the_fermi_level_per_eV_per_atom": 0.29, "mean_states_per_eV_per_atom_in_ranges_from_the_fermi_level": {"−1.5 to 0 eV": 0.58, "−0.3 to 0 eV": 0.35, "0 to 0.3 eV": 0.32, "0 to 1.5 eV": 0.13}, "shares_at_the_fermi_level_percent": {"Ir 5d": 40, "O 2p": 39, "Rh 4d": 18, "the rest": 3}, "states_at_the_fermi_level_per_eV_per_atom_of_its_element": {"Rh 4d": 0.51, "Ir 5d": 1.15, "O 2p": 0.18}}, "structure": {"cell": {"a": 5.107, "c": 13.732}, "sites": [["Mg", "3a", 0, 0, 0], ["Mg", "3a", 0, 0, 0.4987], ["Rh", "3a", 0, 0, 0.2007], ["Ir", "3a", 0, 0, 0.7003], ["O", "9b", 0.0314, 0.3464, 0.7744], ["O", "9b", 0.0361, 0.679, 0.2759]], "relaxed_in": "r²SCAN", "starting_structure": "a calculated one from the Alexandria database"}, "ground_state": {"method": "r²SCAN", "program": "our DFT code", "energy_above_hull_meV_per_atom": 90, "magnetic_order": "ferromagnetic"}, "notes_on_the_results": {"notes": ["Within 1.5 eV of the Fermi level the density of states, per eV and atom and averaged over about 0.1 eV, is highest (0.83) at −0.90 eV. It stays above half of that from −1.18 to −0.23 eV. Unaveraged, it is under 0.002, as in a gap or a very light band, from about +0.73 to +1.63 eV.", "The remaining notes are on the crystal's structure and ground state.", "The Rh and Ir ions lie on a symmetry axis and, by a rough count from the net moment, may have their d level partly filled, and no run started from a Jahn–Teller distortion that alternates from ion to ion. So r²SCAN could have missed a gap that needs such a distortion, or an order of the orbitals or charges.", "Spin–orbit coupling takes the ground state's density of states at the Fermi level from 0.29 to 0.16 per eV per atom."]}, "run_times": {"this_property": ["Our DFT code, r²SCAN single point with density of states (10 atoms, 9×9×9 k-mesh, 16×16×16 k-mesh for the density of states, spin-polarised): 82 s on 16 vCPUs (AMD EPYC)."]}}